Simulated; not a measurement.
{"formula": "TiVWAl", "space_group": "F-43m", "property": "magnetic moments under pressure", "method": {"name": "r²SCAN, from cells of slightly less and more volume with the shape and atoms relaxed, at 0 K", "program": "dft", "known_error": "In our tests of r²SCAN on three strongly magnetic metals, the net moment's fall with pressure was within 12% of the measured one in two of them, but three times too small in YFe₂, and in 29 crystals whose d ln m/d ln V was 1 or more, another meta-GGA found no magnetic order in half, and typically differed by a factor of two in the rest."}, "notes": ["The values leave out spin–orbit coupling.", "The remaining notes are on the crystal's structure and ground state.", "r²SCAN can give a metal moments that are too large, or that the real one lacks, and can choose the wrong order."], "values": {"log_moment_slope_with_log_volume": 3.57, "hydrostatic_bulk_modulus_GPa": 168}, "structure": {"cell": {"a": 6.235}, "sites": [["Ti", "4a", 0, 0, 0], ["V", "4b", 0.5, 0.5, 0.5], ["W", "4c", 0.25, 0.25, 0.25], ["Al", "4d", 0.75, 0.75, 0.75]], "relaxed_in": "r²SCAN", "starting_structure": "a calculated one from the Alexandria database"}, "ground_state": {"method": "r²SCAN", "program": "dft", "energy_above_hull_meV_per_atom": 40, "magnetic_order": "ferrimagnetic"}, "notes_on_the_results": {"notes": ["With 2% less and more volume (steps of 0.02 in ln V), and the shape and atoms relaxed, in the same magnetic order, the pressure changes by +3.49 and −3.22 GPa, which is a bulk modulus of 168 GPa.", "The integral of the spin density's size, which is 0.71 μB per atom, changes by −7.26% when squeezed and by +7.00% when stretched, so d ln m/d ln V is 3.57. The net moment changes by +0.001 and −0.002 μB per formula unit."]}, "run_times": {"this_property": ["r²SCAN relaxation in a fixed cell, 3 runs (4 atoms, 15×15×15 k-mesh, spin-polarised, 1 step): 4 to 12 s each on 16 vCPUs, summing to 26 s."]}}